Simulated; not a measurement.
{"material": "monolayer arsenene on Os(0001)", "family": "contacts to monolayer semiconductors", "design": {"channel": "arsenene", "contact": "Os", "face": null}, "system": "monolayer arsenene on Os(0001)", "channel": "arsenene", "contact": "Os", "contact_structure": "hcp", "contact_face": "(0001)", "method": "One unstrained sheet on a slab of the contact, relaxed in r²SCAN+rVV10 by our DFT code, with 0.1 eV of Gaussian smearing, from a structure that the learned potential PET-MAD had chosen and relaxed. The free sheet's HSE06 band edges, with spin–orbit shifts from r²SCAN in VASP, are placed by the electrostatic potential at the sheet's innermost atoms. The values are the cells' weighted mean.", "check_against_measurements": {"summary": "Against published spectra of 18 monolayers on clean conductors (such as those of Bruix et al.), hole barriers were 0.20 eV off (root mean square, and 0.64 at worst), and the change from one channel to another 0.13 eV off, while three monolayer transistors' electron barriers (Xing et al. and Liu et al.) were 0.16 to 0.63 eV under the calculated ones. The change from one contact to another is much less sure: in those spectra it was 0.23 eV off, no better than predicting no change (0.20), and in devices, mostly of thicker flakes that were calculated as one sheet, it was 0.34 eV off against 0.42, a gain that rests on one laboratory's series, with only 5 of 14 large calculated changes measured at half their size or more. One more measured contact gave no result, as its relaxation didn't settle. A later comparison, with one spectrum each of MoSSe, WSSe, PtTe₂, phosphorene, arsenene and PbI₂ (such as that of Sakano et al.), was worse: their hole barriers were 0.38 eV off (0.73 for phosphorene), and a change of channel 0.41 eV, against 0.73 for predicting none. Beyond those, only the dichalcogenides of Mo and W, PtSe₂, InSe and GaSe were compared. The other properties, the metallic compounds and most of the other contacts weren't.", "properties": {"electron barrier": {"bar": "missed, with an error of 0.23 eV in a change of contact in spectra, against 0.20 for predicting no change, though it met the bar in devices and, over all the spectra, for a change of channel", "least_change_taken_as_resolved": "0.45 eV"}, "hole barrier": {"bar": "missed, with an error of 0.23 eV in a change of contact in spectra, against 0.20 for predicting no change, though it met the bar in devices and, over all the spectra, for a change of channel", "least_change_taken_as_resolved": "0.45 eV"}}, "failed": {"a barrier's change between two contacts, against spectra": "an error in a change of 0.23 eV, against a bar of 0.40 and 0.20 for predicting no change, though it beat that against devices"}}, "limits": "This is an ideal, clean and static contact to an undoped sheet, unlike a metal that is evaporated straight onto one. The free sheet's edges are moved rigidly, which leaves out the contact's screening of the gap and the mixing of their states. Barriers read from transistors can be far lower. Only pure Fe, Co and Ni have spin, and no charge density wave is looked for, though a contact's free top layer can relax into one. The sheet can shift one thin slab's work function by up to about 0.3 eV.", "caution": "Some of these results are doubtful; see the notes after them.", "definitions": "The electron barrier is the sheet's conduction edge less the Fermi level, and the hole barrier the Fermi level less its valence edge. The spacing is between the two facing planes of atoms. The work of separation parts the two without letting either relax.", "free_sheet": {"structure": "buckled honeycomb", "lattice_A": [3.559, 3.559], "ionisation_energy_eV": 5.683, "electron_affinity_eV": 3.578}, "values": {"electron_barrier_eV": 0.879, "hole_barrier_eV": 1.225, "work_function_of_slab_underside_eV": 5.466, "vacuum_level_change_on_adding_sheet_eV": -0.842, "rigid_work_of_separation_J_per_m2": 1.993, "spacing_between_outer_planes_A": 2.319}, "cells": [{"contact_thickness": "5 planes", "contact_strains": [-0.0046, -0.0046], "area_A2": 76.8, "weight": 0.5, "values": {"electron_barrier_eV": 0.882, "hole_barrier_eV": 1.223, "work_function_of_slab_underside_eV": 5.432, "vacuum_level_change_on_adding_sheet_eV": -0.803, "rigid_work_of_separation_J_per_m2": 1.978, "spacing_between_outer_planes_A": 2.315}, "largest_force_eV_per_A": 0.021, "structure_from_learned_potential": {"cell_A": [[-1.78, 9.248, 0.0], [-7.119, -6.165, 0.0], [0.0, 0.0, 26.526]], "symbols": ["As", "As", "As", "As", "As", "As", "As", "As", "As", "As", "As", "As", "As", "As", "Os", "Os", "Os", "Os", "Os", "Os", "Os", "Os", "Os", "Os", "Os", "Os", "Os", "Os", "Os", "Os", "Os", "Os", "Os", "Os", "Os", "Os", "Os", "Os", "Os", "Os", "Os", "Os", "Os", "Os", "Os", "Os", "Os", "Os", "Os", "Os", "Os", "Os", "Os", "Os", "Os", "Os", "Os", "Os", "Os", "Os", "Os", "Os", "Os", "Os", "Os", "Os", "Os", "Os", "Os", "Os", "Os", "Os", "Os", "Os"], "positions_A": [[-6.248, -3.598, 18.134], [-4.556, -2.512, 19.526], [-8.039, -0.723, 17.962], [-6.336, 0.558, 19.262], [-4.586, -0.567, 17.948], [-2.691, 0.409, 19.256], [-6.228, 2.688, 17.942], [-4.384, 3.639, 19.263], [-0.728, -0.425, 17.952], [0.968, 0.55, 19.517], [-2.596, 2.487, 17.934], [-0.93, 3.482, 19.518], [-4.638, 5.761, 17.966], [-2.687, 6.678, 19.162], [-0.03, -0.02, 15.605], [-0.893, 4.659, 15.608], [-1.798, 2.074, 15.597], [-2.672, -0.522, 15.539], [-3.527, -3.1, 15.608], [-2.67, 6.677, 15.517], [-3.553, 4.11, 15.538], [-4.449, 1.541, 15.541], [-5.313, -1.021, 15.6], [-6.23, -3.597, 15.648], [-6.237, 3.569, 15.598], [-7.124, 1.033, 15.537], [-1.186, -1.028, 13.47], [-2.076, 3.596, 13.47], [-2.966, 1.028, 13.47], [-3.856, -1.541, 13.47], [-4.746, -4.11, 13.47], [-3.856, 5.651, 13.47], [-4.746, 3.082, 13.47], [-5.636, 0.514, 13.47], [-6.526, -2.055, 13.47], [-0.297, 1.541, 13.47], [-7.416, 2.569, 13.47], [-1.186, 6.165, 13.47], [0.0, 0.0, 11.284], [-0.89, 4.624, 11.284], [-1.78, 2.055, 11.284], [-2.67, -0.514, 11.284], [-3.559, -3.082, 11.284], [-2.67, 6.679, 11.284], [-3.559, 4.11, 11.284], [-4.449, 1.541, 11.284], [-5.339, -1.028, 11.284], [-6.229, -3.596, 11.284], [-6.229, 3.596, 11.284], [-7.119, 1.028, 11.284], [-1.186, -1.028, 9.094], [-2.076, 3.596, 9.094], [-2.966, 1.028, 9.094], [-3.856, -1.541, 9.094], [-4.746, -4.11, 9.094], [-3.856, 5.651, 9.094], [-4.746, 3.082, 9.094], [-5.636, 0.514, 9.094], [-6.526, -2.055, 9.094], [-0.297, 1.541, 9.094], [-7.416, 2.569, 9.094], [-1.186, 6.165, 9.094], [0.0, 0.0, 7.0], [-0.89, 4.624, 7.0], [-1.78, 2.055, 7.0], [-2.67, -0.514, 7.0], [-3.559, -3.082, 7.0], [-2.67, 6.679, 7.0], [-3.559, 4.11, 7.0], [-4.449, 1.541, 7.0], [-5.339, -1.028, 7.0], [-6.229, -3.596, 7.0], [-6.229, 3.596, 7.0], [-7.119, 1.028, 7.0]]}, "structure_after_dft": {"cell_A": [[-1.78, 9.248, 0.0], [-7.119, -6.165, 0.0], [0.0, 0.0, 26.526]], "symbols": ["As", "As", "As", "As", "As", "As", "As", "As", "As", "As", "As", "As", "As", "As", "Os", "Os", "Os", "Os", "Os", "Os", "Os", "Os", "Os", "Os", "Os", "Os", "Os", "Os", "Os", "Os", "Os", "Os", "Os", "Os", "Os", "Os", "Os", "Os", "Os", "Os", "Os", "Os", "Os", "Os", "Os", "Os", "Os", "Os", "Os", "Os", "Os", "Os", "Os", "Os", "Os", "Os", "Os", "Os", "Os", "Os", "Os", "Os", "Os", "Os", "Os", "Os", "Os", "Os", "Os", "Os", "Os", "Os", "Os", "Os"], "positions_A": [[-6.582, -3.778, 18.059], [-4.864, -2.803, 19.506], [-8.349, -0.904, 17.942], [-6.677, 0.22, 19.357], [-4.925, -0.816, 18.044], [-3.118, 0.288, 19.257], [-6.626, 2.377, 17.742], [-4.84, 3.357, 19.218], [-1.34, -0.695, 17.686], [0.531, 0.258, 19.215], [-3.142, 2.264, 17.704], [-1.305, 3.302, 19.396], [-4.932, 5.466, 17.924], [-3.035, 6.488, 19.083], [-0.013, -0.02, 15.546], [-0.892, 4.662, 15.57], [-1.783, 2.063, 15.544], [-2.656, -0.55, 15.541], [-3.538, -3.105, 15.566], [-2.657, 6.688, 15.538], [-3.548, 4.113, 15.542], [-4.434, 1.539, 15.562], [-5.316, -1.018, 15.584], [-6.254, -3.609, 15.589], [-6.261, 3.593, 15.546], [-7.128, 1.043, 15.55], [-1.186, -1.028, 13.469], [-2.076, 3.596, 13.469], [-2.966, 1.028, 13.469], [-3.856, -1.541, 13.469], [-4.746, -4.11, 13.469], [-3.856, 5.651, 13.469], [-4.746, 3.082, 13.469], [-5.636, 0.514, 13.469], [-6.526, -2.055, 13.469], [-0.297, 1.541, 13.469], [-7.416, 2.569, 13.469], [-1.186, 6.165, 13.469], [0.0, 0.0, 11.296], [-0.89, 4.624, 11.296], [-1.78, 2.055, 11.296], [-2.67, -0.514, 11.296], [-3.559, -3.082, 11.296], [-2.67, 6.679, 11.296], [-3.559, 4.11, 11.296], [-4.449, 1.541, 11.296], [-5.339, -1.028, 11.296], [-6.229, -3.596, 11.296], [-6.229, 3.596, 11.296], [-7.119, 1.028, 11.296], [-1.186, -1.028, 9.107], [-2.076, 3.596, 9.107], [-2.966, 1.028, 9.107], [-3.856, -1.541, 9.107], [-4.746, -4.11, 9.107], [-3.856, 5.651, 9.107], [-4.746, 3.082, 9.107], [-5.636, 0.514, 9.107], [-6.526, -2.055, 9.107], [-0.297, 1.541, 9.107], [-7.416, 2.569, 9.107], [-1.186, 6.165, 9.107], [0.0, 0.0, 7.042], [-0.89, 4.624, 7.042], [-1.78, 2.055, 7.042], [-2.67, -0.514, 7.042], [-3.559, -3.082, 7.042], [-2.67, 6.679, 7.042], [-3.559, 4.11, 7.042], [-4.449, 1.541, 7.042], [-5.339, -1.028, 7.042], [-6.229, -3.596, 7.042], [-6.229, 3.596, 7.042], [-7.119, 1.028, 7.042]]}}, {"contact_thickness": "6 planes", "contact_strains": [-0.0046, -0.0046], "area_A2": 76.8, "weight": 0.5, "values": {"electron_barrier_eV": 0.877, "hole_barrier_eV": 1.228, "work_function_of_slab_underside_eV": 5.501, "vacuum_level_change_on_adding_sheet_eV": -0.881, "rigid_work_of_separation_J_per_m2": 2.008, "spacing_between_outer_planes_A": 2.322}, "largest_force_eV_per_A": 0.028, "structure_from_learned_potential": {"cell_A": [[-1.78, 9.248, 0.0], [-7.119, -6.165, 0.0], [0.0, 0.0, 28.696]], "symbols": ["As", "As", "As", "As", "As", "As", "As", "As", "As", "As", "As", "As", "As", "As", "Os", "Os", "Os", "Os", "Os", "Os", "Os", "Os", "Os", "Os", "Os", "Os", "Os", "Os", "Os", "Os", "Os", "Os", "Os", "Os", "Os", "Os", "Os", "Os", "Os", "Os", "Os", "Os", "Os", "Os", "Os", "Os", "Os", "Os", "Os", "Os", "Os", "Os", "Os", "Os", "Os", "Os", "Os", "Os", "Os", "Os", "Os", "Os", "Os", "Os", "Os", "Os", "Os", "Os", "Os", "Os", "Os", "Os", "Os", "Os", "Os", "Os", "Os", "Os", "Os", "Os", "Os", "Os", "Os", "Os", "Os", "Os"], "positions_A": [[-14.37, -0.05, 20.117], [-12.476, 0.922, 21.429], [-16.012, 3.206, 20.114], [-14.165, 4.151, 21.433], [-12.374, 2.999, 20.108], [-10.71, 3.998, 21.691], [-14.422, 6.276, 20.138], [-12.47, 7.192, 21.334], [-8.912, 3.082, 20.305], [-7.221, 4.171, 21.696], [-10.704, 5.957, 20.134], [-9.0, 7.241, 21.432], [-12.289, 9.338, 20.128], [-10.593, 10.315, 21.691], [-0.0, -0.001, 17.819], [-0.894, 4.629, 17.708], [-1.783, 2.09, 17.78], [-2.688, -0.495, 17.769], [-3.562, -3.091, 17.71], [-2.7, 6.658, 17.777], [-3.559, 4.108, 17.689], [-4.443, 1.541, 17.709], [-5.339, -1.028, 17.712], [-6.204, -3.59, 17.771], [-6.196, 3.579, 17.78], [-7.126, 1.0, 17.769], [-1.186, -1.028, 15.643], [-2.076, 3.596, 15.643], [-2.966, 1.028, 15.643], [-3.856, -1.541, 15.643], [-4.746, -4.11, 15.643], [-3.856, 5.651, 15.643], [-4.746, 3.082, 15.643], [-5.636, 0.514, 15.643], [-6.526, -2.055, 15.643], [-0.297, 1.541, 15.643], [-7.416, 2.569, 15.643], [-1.186, 6.165, 15.643], [0.0, 0.0, 13.452], [-0.89, 4.624, 13.452], [-1.78, 2.055, 13.452], [-2.67, -0.514, 13.452], [-3.559, -3.082, 13.452], [-2.67, 6.679, 13.452], [-3.559, 4.11, 13.452], [-4.449, 1.541, 13.452], [-5.339, -1.028, 13.452], [-6.229, -3.596, 13.452], [-6.229, 3.596, 13.452], [-7.119, 1.028, 13.452], [-1.186, -1.028, 11.287], [-2.076, 3.596, 11.287], [-2.966, 1.028, 11.287], [-3.856, -1.541, 11.287], [-4.746, -4.11, 11.287], [-3.856, 5.651, 11.287], [-4.746, 3.082, 11.287], [-5.636, 0.514, 11.287], [-6.526, -2.055, 11.287], [-0.297, 1.541, 11.287], [-7.416, 2.569, 11.287], [-1.186, 6.165, 11.287], [0.0, 0.0, 9.094], [-0.89, 4.624, 9.094], [-1.78, 2.055, 9.094], [-2.67, -0.514, 9.094], [-3.559, -3.082, 9.094], [-2.67, 6.679, 9.094], [-3.559, 4.11, 9.094], [-4.449, 1.541, 9.094], [-5.339, -1.028, 9.094], [-6.229, -3.596, 9.094], [-6.229, 3.596, 9.094], [-7.119, 1.028, 9.094], [-1.186, -1.028, 7.0], [-2.076, 3.596, 7.0], [-2.966, 1.028, 7.0], [-3.856, -1.541, 7.0], [-4.746, -4.11, 7.0], [-3.856, 5.651, 7.0], [-4.746, 3.082, 7.0], [-5.636, 0.514, 7.0], [-6.526, -2.055, 7.0], [-0.297, 1.541, 7.0], [-7.416, 2.569, 7.0], [-1.186, 6.165, 7.0]]}, "structure_after_dft": {"cell_A": [[-1.78, 9.248, 0.0], [-7.119, -6.165, 0.0], [0.0, 0.0, 28.696]], "symbols": ["As", "As", "As", "As", "As", "As", "As", "As", "As", "As", "As", "As", "As", "As", "Os", "Os", "Os", "Os", "Os", "Os", "Os", "Os", "Os", "Os", "Os", "Os", "Os", "Os", "Os", "Os", "Os", "Os", "Os", "Os", "Os", "Os", "Os", "Os", "Os", "Os", "Os", "Os", "Os", "Os", "Os", "Os", "Os", "Os", "Os", "Os", "Os", "Os", "Os", "Os", "Os", "Os", "Os", "Os", "Os", "Os", "Os", "Os", "Os", "Os", "Os", "Os", "Os", "Os", "Os", "Os", "Os", "Os", "Os", "Os", "Os", "Os", "Os", "Os", "Os", "Os", "Os", "Os", "Os", "Os", "Os", "Os"], "positions_A": [[-14.719, -0.174, 20.194], [-12.921, 0.944, 21.415], [-16.428, 2.997, 19.93], [-14.722, 4.02, 21.441], [-12.943, 2.966, 19.848], [-11.143, 3.912, 21.523], [-14.778, 6.113, 20.145], [-12.854, 7.134, 21.252], [-9.263, 2.999, 20.237], [-7.572, 4.03, 21.69], [-11.052, 5.894, 20.07], [-9.37, 7.046, 21.469], [-12.943, 9.208, 19.877], [-10.983, 10.144, 21.441], [-0.024, -0.002, 17.752], [-0.9, 4.648, 17.712], [-1.773, 2.099, 17.726], [-2.677, -0.509, 17.712], [-3.541, -3.116, 17.702], [-2.686, 6.66, 17.71], [-3.546, 4.115, 17.7], [-4.44, 1.532, 17.716], [-5.326, -1.022, 17.725], [-6.204, -3.583, 17.746], [-6.213, 3.568, 17.74], [-7.15, 1.023, 17.708], [-1.186, -1.028, 15.628], [-2.076, 3.596, 15.628], [-2.966, 1.028, 15.628], [-3.856, -1.541, 15.628], [-4.746, -4.11, 15.628], [-3.856, 5.651, 15.628], [-4.746, 3.082, 15.628], [-5.636, 0.514, 15.628], [-6.526, -2.055, 15.628], [-0.297, 1.541, 15.628], [-7.416, 2.569, 15.628], [-1.186, 6.165, 15.628], [0.0, 0.0, 13.485], [-0.89, 4.624, 13.485], [-1.78, 2.055, 13.485], [-2.67, -0.514, 13.485], [-3.559, -3.082, 13.485], [-2.67, 6.679, 13.485], [-3.559, 4.11, 13.485], [-4.449, 1.541, 13.485], [-5.339, -1.028, 13.485], [-6.229, -3.596, 13.485], [-6.229, 3.596, 13.485], [-7.119, 1.028, 13.485], [-1.186, -1.028, 11.277], [-2.076, 3.596, 11.277], [-2.966, 1.028, 11.277], [-3.856, -1.541, 11.277], [-4.746, -4.11, 11.277], [-3.856, 5.651, 11.277], [-4.746, 3.082, 11.277], [-5.636, 0.514, 11.277], [-6.526, -2.055, 11.277], [-0.297, 1.541, 11.277], [-7.416, 2.569, 11.277], [-1.186, 6.165, 11.277], [0.0, 0.0, 9.12], [-0.89, 4.624, 9.12], [-1.78, 2.055, 9.12], [-2.67, -0.514, 9.12], [-3.559, -3.082, 9.12], [-2.67, 6.679, 9.12], [-3.559, 4.11, 9.12], [-4.449, 1.541, 9.12], [-5.339, -1.028, 9.12], [-6.229, -3.596, 9.12], [-6.229, 3.596, 9.12], [-7.119, 1.028, 9.12], [-1.186, -1.028, 7.05], [-2.076, 3.596, 7.05], [-2.966, 1.028, 7.05], [-3.856, -1.541, 7.05], [-4.746, -4.11, 7.05], [-3.856, 5.651, 7.05], [-4.746, 3.082, 7.05], [-5.636, 0.514, 7.05], [-6.526, -2.055, 7.05], [-0.297, 1.541, 7.05], [-7.416, 2.569, 7.05], [-1.186, 6.165, 7.05]]}}], "notes_on_the_results": {"notes": ["the sheet is chemically bound, by over 1 J/m², so mixed states may lie in its gap, and the barriers only say where the free sheet's edges would lie"]}, "run_times": ["starting structure from the learned potential PET-MAD, 2 runs (74 to 86 atoms): 42 to 68 s each on 16 vCPUs (AMD EPYC).", "r²SCAN+rVV10 relaxation in our DFT code, 2 runs (74 to 86 atoms): 1,447 to 2,933 s each on 16 vCPUs (AMD EPYC, Intel Xeon).", "r²SCAN+rVV10 single point in our DFT code, 2 runs (74 to 86 atoms): 135 to 188 s each on 60 vCPUs (AMD EPYC, Intel Xeon).", "r²SCAN+rVV10 single points on the whole and its two parts in our DFT code, 2 runs (74 to 86 atoms): 162 to 217 s each on 16 vCPUs (AMD EPYC)."]}